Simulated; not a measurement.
{"formula": "RbAgScBr5", "space_group": "C2/c", "property": "orbital make-up of the electronic states", "method": {"name": "r²SCAN+rVV10, with Löwdin's projections of the states", "program": "our DFT code", "known_error": "In our tests on 61 crystals, our DFT code and VASP agreed within 0.05 eV on a centre and 1 point on a share nine times in ten, but another choice of orbitals often changes a share by 10 to 60% of itself, and typically moves a centre by 0.1 eV, or by 0.3 for an early metal's d and 0.7 for a metal's p."}, "notes": ["Our DFT code projects the states on free atoms' orbitals, made orthogonal by Löwdin's method, and our own script averages over energy, so counts and shares are approximate.", "A shell's centre is the mean energy of the middle 80% of its filled states, over all its element's atoms, and its marks are the means around their 10% and 90% points. Its count includes its share of the bonds, so a formally empty shell has one too.", "Energies are from the valence-band top, and states are counted down to −12 eV, or −17 for Rb 4p, Sc 3d and Br 4p. A shell may have gaps between its marks, so its centre is a mean and needn't be a level. Weight in a distant band can pull a mark far out, and the centre too.", "The shares of the highest filled and the lowest empty state are means over any states that are degenerate with them. Those within 0.3 eV can differ, since a flatter band nearby can outweigh that state.", "The rest of the states lies in shells that aren't named, such as most elements' outer s, or in no orbital, as between the atoms. Most metals' empty p shells aren't projected on, so their neighbours' counts and shares take in part of that weight.", "The d shell of Sc is wide enough to take in part of the neighbours' states, so its weight in the filled states can be too high.", "These states are calculated without spin–orbit coupling, which would split Br 4p and Rb 4p.", "The remaining notes are on the crystal's structure and ground state.", "r²SCAN+rVV10 puts Cu's and Ag's filled d levels too high, so such a compound's gap is typically 1 to 2 eV too narrow, and can close."], "values": {"filled_shells": {"Rb 4p": {"electrons_per_atom": 6.0, "centre_eV": -9.68, "lower_mark_eV": -9.7, "upper_mark_eV": -9.6}, "Ag 4d": {"electrons_per_atom": 9.9, "centre_eV": -2.06, "lower_mark_eV": -3.4, "upper_mark_eV": -0.5}, "Sc 3d": {"electrons_per_atom": 1.5, "centre_eV": null, "lower_mark_eV": null, "upper_mark_eV": -1.1}, "Br 4p": {"electrons_per_atom": 5.5, "centre_eV": -2.07, "lower_mark_eV": -3.5, "upper_mark_eV": -0.7}}, "shares_within_0.3_eV_of_the_valence_band_top_percent": {"Br 4p": 67, "Ag 4d": 30, "Sc 3d": 2, "the rest": 2}, "shares_within_0.3_eV_of_the_conduction_band_bottom_percent": {"Sc 3d": 88, "Br 4p": 6, "the rest": 6}, "shares_of_the_highest_filled_state_percent": {"Br 4p": 70, "Ag 4d": 29, "the rest": 1}, "shares_of_the_lowest_empty_state_percent": {"Sc 3d": 87, "Br 4p": 3, "the rest": 11}}, "structure": {"cell": {"a": 8.671, "b": 12.372, "c": 9.955, "beta": 106.8}, "sites": [["Rb", "4e", 0, 0.3556, 0.25], ["Ag", "4e", 0, 0.6693, 0.25], ["Sc", "4a", 0, 0, 0], ["Br", "4e", 0, 0.0767, 0.25], ["Br", "8f", 0.1099, 0.1913, 0.5931], ["Br", "8f", 0.1985, 0.4344, 0.9674]], "relaxed_in": "r²SCAN+rVV10", "starting_structure": "a calculated one from the Alexandria database"}, "ground_state": {"method": "r²SCAN+rVV10", "program": "our DFT code", "energy_above_hull_meV_per_atom": 52, "magnetic_order": "none"}, "notes_on_the_results": {"notes": ["Part of Sc 3d lies far down, among the s bands, which pull its lower mark down to −9.4 eV, and can pull its centre too, which comes out at −2.70 eV, so neither is given as a value.", "The highest energy at which Rb 4p holds most of the states is −9.62 eV, and the next band begins 5.30 eV above that."]}, "run_times": {"this_property": ["Our DFT code, r²SCAN+rVV10 single point with density of states (16 atoms, 48 k-points, 384-point k-mesh for the density of states): 82 s on 16 vCPUs (Intel Xeon)."]}}